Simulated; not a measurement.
{"material": "Pmmn RuB₂(100) on Im-3m Nb(111)", "family": "joints between two conductors", "design": {"substrate": "Nb", "film": "RuB2", "fit": 1}, "method": "One abrupt interface between two stoichiometric slabs in vacuum, at 0 K, with the film strained to the substrate. Indices are on the axes of each space group's standard setting. Each crystal was relaxed beforehand in r²SCAN+rVV10 in VASP. The learned potential PET-MAD ranked its faces and endings, and with D3 chose the arrangement, and but for magnetic metals and some other magnets set the film's thinning and inner displacements and each slab's far face, which DFT holds as they are. r²SCAN+rVV10 in our DFT code (PAW, 480 eV, dipole correction) relaxed up to 6 Å on each side of the interface, and the same atoms of each slab alone, for up to three pairs of endings. The values are those of the pair with the highest work of separation less the cost of its two cuts, which is the potential's less what the bare slabs gain in DFT.", "check_against_measurements": {"summary": "The works were compared with published values for 30 pairs. The 6 pairs of solid elements, whose values rest on estimated surface energies, were 0.27 J/m² off (root mean square), but the 24 of a metal on a carbide, nitride or boride, mostly measured as liquid drops and then raised by 28% (the median by which the solid metals' calculated surface energies exceed their liquids' measured surface tensions), were 1.3 J/m² too high on average, and their differences hardly beat predicting none (1.15 against 1.26 J/m²). The work functions of 41 faces, nearly all of elements, were 0.31 eV off, and 0.11 eV too low on average. Works between other compounds, and the distance, are unchecked. About a fifth of the library was added after this comparison: most of its magnets, ordered alloys and semimetals, every crystal of over 24 atoms, and those with Pr, Nd or a noble gas.", "properties": {"work of separation": {"bar": "missed, with an error in a change of 1.18 J/m², against a bar of 0.45 and 1.44 for predicting no change", "least_change_taken_as_resolved": "1.45 J/m²"}, "contact potential": {"bar": "missed, with an error in a change of 0.41 eV, against a bar of 0.30 and 0.82 for predicting no change", "least_change_taken_as_resolved": "0.45 eV"}}}, "warnings": ["Nothing tests how far the two crystals would react in time, or whether this interface could be grown. Other faces, endings or oxygen contents can give very different values."], "substrate": {"formula": "Nb", "space_group": "Im-3m", "lattice_lengths_A": [3.294, 3.294, 3.294], "face": "(111)", "cells_in_the_ending": 1, "outer_planes_before_relaxing": "Nb, Nb at 1.0 Å, Nb at 1.9 Å, Nb at 2.9 Å", "bare_work_function_eV": 3.91}, "film": {"formula": "RuB2", "space_group": "Pmmn", "lattice_lengths_A": [2.861, 4.645, 4.038], "face": "(100)", "cells_in_the_ending": 1, "outer_planes_before_relaxing": "RuB₂, RuB₂ at 1.4 Å, RuB₂ at 2.9 Å", "on_the_relaxed_bare_face": "each element's outermost atom lies at a depth of 0.0 Å for B and 0.2 Å for Ru", "note": "The lattice lengths are the unstrained crystal's, and the bare levels the strained film's.", "bare_work_function_eV": 5.17}, "fit": "2 cells of RuB₂(100) on 2 of Nb(111), with [010] along [10-1], in 37.6 Å² and 74 atoms; the film is strained by +0.3% and −0.1% in the plane and +0.2% along its normal", "values": {"work_of_separation_J_per_m2": 4.43, "shortest_distance_across_A": 2.36, "contact_potential_eV": 1.26}, "standard_errors": {}, "definitions": {"work_of_separation_J_per_m2": "The energy to part the interface into two relaxed slabs, with the film still strained.", "shortest_distance_across_A": "The shortest distance between an atom of the substrate and one of the film.", "contact_potential_eV": "The film's work function less the substrate's, on the bare faces that join."}, "search": ["the learned potential PET-MAD, with D3's dispersion, relaxed 32 placings, and has a work of separation of 4.94 J/m² for this one", "RuB₂ ends, before relaxing and in one cell of its face, in RuB₂, RuB₂ at 1.4 Å, RuB₂ at 2.9 Å"], "other_endings": [], "bonding": "shortest distance across 2.36 Å (B–Nb, the film's atom first); contacts within 1.17 times their covalent radii and 0.7 Å of both atoms' shortest: B–Nb 37.2 per nm² at 2.36–2.76 Å, Ru–Nb 21.3 per nm² at 2.43–2.94 Å", "structure": {"cell_A": [[4.659, 0.0, 0.0], [0.0, 8.069, 0.0], [0.0, 0.0, 35.84]], "symbols": "Nb Nb Nb Nb Nb Nb Nb Nb Nb Nb Nb Nb Nb Nb Nb Nb Nb Nb Nb Nb Nb Nb Nb Nb Nb Nb Ru B B Ru B B Ru B B Ru B B Ru B B Ru B B Ru B B Ru B B Ru B B Ru B B Ru B B Ru B B Ru B B Ru B B Ru B B Ru B B", "substrate_atoms": 26, "positions_from_the_learned_potential_A": [[4.66, 0.0, 6.79], [2.33, 1.35, 7.49], [0.0, 2.69, 8.3], [4.66, 0.0, 9.36], [2.33, 1.35, 10.27], [4.66, 2.69, 11.23], [0.0, 0.0, 12.18], [2.33, 1.35, 13.15], [4.66, 2.78, 14.07], [0.0, 0.12, 14.58], [2.33, 1.15, 16.26], [4.66, 2.34, 16.84], [0.0, 7.76, 16.97], [2.33, 4.04, 6.79], [0.0, 5.38, 7.49], [2.33, 6.72, 8.3], [2.33, 4.04, 9.36], [4.66, 5.38, 10.27], [2.33, 6.72, 11.23], [2.33, 4.03, 12.18], [4.66, 5.37, 13.34], [2.33, 6.61, 14.53], [2.33, 3.97, 15.27], [0.0, 5.01, 16.79], [2.33, 6.36, 17.72], [2.33, 3.39, 18.16], [2.33, 2.09, 28.98], [1.49, 0.12, 29.05], [3.18, 0.12, 29.04], [0.01, 7.36, 27.8], [0.9, 1.26, 27.76], [3.76, 1.26, 27.76], [2.33, 2.08, 26.24], [1.42, 0.13, 26.31], [3.24, 0.13, 26.31], [0.0, 7.32, 24.88], [0.92, 1.21, 24.87], [3.75, 1.21, 24.87], [2.33, 2.04, 23.38], [1.41, 0.09, 23.43], [3.25, 0.09, 23.43], [0.0, 7.28, 22.06], [0.91, 1.16, 21.96], [3.75, 1.16, 21.96], [2.33, 1.96, 20.48], [1.4, 0.05, 20.49], [3.26, 0.05, 20.5], [0.0, 7.07, 19.33], [0.96, 1.08, 18.82], [3.7, 1.08, 18.82], [2.33, 6.13, 28.98], [1.49, 4.16, 29.05], [3.18, 4.16, 29.04], [0.01, 3.33, 27.8], [0.9, 5.29, 27.76], [3.76, 5.29, 27.76], [2.33, 6.12, 26.24], [1.42, 4.16, 26.31], [3.24, 4.16, 26.31], [0.0, 3.29, 24.88], [0.92, 5.25, 24.87], [3.75, 5.25, 24.87], [2.33, 6.09, 23.42], [1.42, 4.12, 23.45], [3.24, 4.12, 23.45], [0.0, 3.24, 22.1], [0.91, 5.2, 22.01], [3.75, 5.2, 22.01], [2.33, 6.04, 20.56], [1.42, 4.08, 20.61], [3.23, 4.08, 20.61], [0.0, 3.12, 19.38], [0.89, 5.09, 19.12], [3.76, 5.09, 19.11]], "relaxed_positions_A": [[4.66, 0.0, 6.79], [2.33, 1.35, 7.49], [0.0, 2.69, 8.3], [4.66, 0.0, 9.36], [2.33, 1.35, 10.27], [4.66, 2.69, 11.23], [0.0, 0.0, 12.18], [2.33, 1.35, 13.11], [4.66, 2.75, 14.04], [-0.0, 0.06, 14.6], [2.33, 1.17, 16.11], [4.66, 2.39, 16.82], [-0.0, 7.79, 16.99], [2.33, 4.04, 6.79], [0.0, 5.38, 7.49], [2.33, 6.72, 8.3], [2.33, 4.04, 9.36], [4.66, 5.38, 10.27], [2.33, 6.72, 11.23], [2.33, 4.03, 12.18], [4.66, 5.32, 13.27], [2.33, 6.55, 14.36], [2.33, 3.96, 15.2], [-0.0, 5.07, 16.53], [2.33, 6.33, 17.68], [2.33, 3.36, 18.12], [2.33, 2.09, 29.02], [1.48, 0.12, 29.08], [3.17, 0.12, 29.08], [0.0, 7.36, 27.83], [0.9, 1.26, 27.79], [3.76, 1.26, 27.79], [2.33, 2.08, 26.27], [1.42, 0.13, 26.34], [3.24, 0.13, 26.34], [-0.0, 7.32, 24.91], [0.92, 1.21, 24.9], [3.74, 1.21, 24.9], [2.33, 2.05, 23.41], [1.41, 0.1, 23.45], [3.25, 0.1, 23.45], [-0.0, 7.31, 22.07], [0.91, 1.18, 21.99], [3.75, 1.18, 21.99], [2.33, 1.99, 20.48], [1.4, 0.06, 20.5], [3.25, 0.06, 20.5], [-0.0, 7.06, 19.32], [0.96, 1.12, 18.86], [3.7, 1.12, 18.86], [2.33, 6.13, 29.02], [1.48, 4.16, 29.08], [3.17, 4.16, 29.08], [0.0, 3.33, 27.83], [0.9, 5.29, 27.79], [3.76, 5.29, 27.79], [2.33, 6.12, 26.27], [1.42, 4.16, 26.34], [3.24, 4.16, 26.34], [-0.0, 3.29, 24.91], [0.92, 5.25, 24.9], [3.74, 5.25, 24.9], [2.33, 6.1, 23.45], [1.41, 4.14, 23.48], [3.25, 4.14, 23.48], [-0.0, 3.26, 22.14], [0.91, 5.23, 22.03], [3.75, 5.22, 22.03], [2.33, 6.06, 20.56], [1.42, 4.1, 20.63], [3.24, 4.1, 20.63], [-0.0, 3.11, 19.41], [0.91, 5.06, 19.08], [3.75, 5.06, 19.08]], "largest_force_eV_per_A": 0.037}, "run_times": ["structure search with the learned potential PET-MAD and D3 (74 atoms): 159 s on 16 vCPUs (AMD EPYC).", "r²SCAN+rVV10 relaxation of a slab in our DFT code, 3 runs (26 to 74 atoms): 25 to 119 s each on 16 vCPUs (AMD EPYC).", "r²SCAN+rVV10 single point of a slab in our DFT code, 3 runs (26 to 74 atoms): 22 to 68 s each on 16 vCPUs (AMD EPYC)."]}